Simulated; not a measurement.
{"formula": "MnSb4O12", "space_group": "P1", "property": "electric field gradients and quadrupole couplings", "method": {"name": "r²SCAN+U (U = 1.7 eV on Mn)", "program": "dft", "known_error": "In our tests on 74 crystals, none a known magnet or with a U, 83 quadrupole couplings lay typically 10% from the measured ones, but small ones can be far off, and in four salts with nearly degenerate d orbitals Fe's Mössbauer splittings were mostly 1.6 to 3 times too large."}, "notes": ["The gradients are for atoms at rest. Vzz is the tensor's principal value of largest size. A coupling is the size of eQVzz/h, for the isotope's tabulated quadrupole moment Q (Stone, IAEA, INDC(NDS)-0833, 2021). A site's number counts its element's sites in the structure's order.", "Spin–orbit coupling is left out, which can move the gradients at and beside Sb. In our tests it moved some heavy elements' by next to nothing, and Bi's in Bi₂Se₃ by over half.", "The gradients are those of the magnetic state, whose order, uneven filling of the orbitals or slight distortion can give a site a gradient or an asymmetry that the structure's symmetry forbids. Where it makes a site's atoms differ, the largest is given. An NQR line leaves out the hyperfine field of that order, which would split it.", "The remaining notes are on the crystal's structure and ground state.", "In our tests on oxides, the gap in r²SCAN with a U missed measured ones by 0.5 eV on average, and was about as often too wide as too narrow.", "r²SCAN+U can choose the wrong magnetic order, or give one to a crystal that really has none."], "caution": "Some of these results are doubtful; see the notes after them.", "structure": {"cell": {"a": 4.995, "b": 5.426, "c": 7.442, "alpha": 95.66, "beta": 90.75, "gamma": 90.9}, "sites": [["Mn", "1a", -0.0003, 0.0006, 0.0001], ["Sb", "1a", 0.0006, 0.3882, 0.3203], ["Sb", "1a", 0.4939, 0.8562, 0.7846], ["Sb", "1a", 0.5072, 0.8647, 0.3096], ["Sb", "1a", 0.9879, 0.3901, 0.789], ["O", "1a", 0.1522, 0.379, 0.562], ["O", "1a", 0.1692, 0.7032, 0.8907], ["O", "1a", 0.1744, 0.05, 0.2238], ["O", "1a", 0.285, 0.1589, 0.8849], ["O", "1a", 0.3128, 0.5575, 0.2323], ["O", "1a", 0.3544, 0.8856, 0.5512], ["O", "1a", 0.6519, 0.5333, 0.7379], ["O", "1a", 0.661, 0.8595, 0.0447], ["O", "1a", 0.6871, 0.185, 0.3682], ["O", "1a", 0.8226, 0.6941, 0.3755], ["O", "1a", 0.8353, 0.0385, 0.7666], ["O", "1a", 0.8841, 0.3243, 0.047]], "relaxed_in": "r²SCAN+U (U = 1.7 eV on Mn)", "starting_structure": "a calculated one from the Materials Project"}, "values": {"sites": {"Mn": {"Vzz_1e21_V_per_m2": 2.09, "asymmetry": 0.98, "isotope": "55Mn", "quadrupole_coupling_size_MHz": 16.7, "highest_NQR_line_MHz": 4.43}, "Sb1": {"Vzz_1e21_V_per_m2": -9.31, "asymmetry": 0.83, "Vzz_axis": "towards a neighbouring O", "isotope": "121Sb", "quadrupole_coupling_size_MHz": 122, "highest_NQR_line_MHz": 33.3}, "Sb2": {"Vzz_1e21_V_per_m2": -7.99, "asymmetry": 0.71, "Vzz_axis": "at 17° to its shortest bond (to O)", "isotope": "121Sb", "quadrupole_coupling_size_MHz": 105, "highest_NQR_line_MHz": 29.1}, "Sb3": {"Vzz_1e21_V_per_m2": -10.8, "asymmetry": 0.68, "Vzz_axis": "towards a neighbouring O", "isotope": "121Sb", "quadrupole_coupling_size_MHz": 142, "highest_NQR_line_MHz": 39.7}, "Sb4": {"Vzz_1e21_V_per_m2": -10.2, "asymmetry": 0.95, "Vzz_axis": "towards a neighbouring O", "isotope": "121Sb", "quadrupole_coupling_size_MHz": 134, "highest_NQR_line_MHz": 35.8}, "O1": {"Vzz_1e21_V_per_m2": 14.2, "asymmetry": 0.55, "isotope": "17O", "quadrupole_coupling_size_MHz": 8.79, "highest_NQR_line_MHz": 2.51}, "O2": {"Vzz_1e21_V_per_m2": -11.8, "asymmetry": 0.43, "isotope": "17O", "quadrupole_coupling_size_MHz": 7.29, "highest_NQR_line_MHz": 2.12}, "O3": {"Vzz_1e21_V_per_m2": -12.5, "asymmetry": 0.26, "isotope": "17O", "quadrupole_coupling_size_MHz": 7.73, "highest_NQR_line_MHz": 2.29}, "O4": {"Vzz_1e21_V_per_m2": -10.9, "asymmetry": 0.46, "isotope": "17O", "quadrupole_coupling_size_MHz": 6.75, "highest_NQR_line_MHz": 1.95}, "O5": {"Vzz_1e21_V_per_m2": 14.9, "asymmetry": 0.47, "isotope": "17O", "quadrupole_coupling_size_MHz": 9.22, "highest_NQR_line_MHz": 2.66}, "O6": {"Vzz_1e21_V_per_m2": 14.3, "asymmetry": 0.5, "isotope": "17O", "quadrupole_coupling_size_MHz": 8.86, "highest_NQR_line_MHz": 2.54}, "O7": {"Vzz_1e21_V_per_m2": 14.1, "asymmetry": 0.53, "isotope": "17O", "quadrupole_coupling_size_MHz": 8.73, "highest_NQR_line_MHz": 2.49}, "O8": {"Vzz_1e21_V_per_m2": -11.2, "asymmetry": 0.2, "isotope": "17O", "quadrupole_coupling_size_MHz": 6.95, "highest_NQR_line_MHz": 2.07}, "O9": {"Vzz_1e21_V_per_m2": 15.3, "asymmetry": 0.39, "isotope": "17O", "quadrupole_coupling_size_MHz": 9.49, "highest_NQR_line_MHz": 2.77}, "O10": {"Vzz_1e21_V_per_m2": 13.5, "asymmetry": 0.51, "isotope": "17O", "quadrupole_coupling_size_MHz": 8.38, "highest_NQR_line_MHz": 2.4}, "O11": {"Vzz_1e21_V_per_m2": -9.82, "asymmetry": 0.61, "isotope": "17O", "quadrupole_coupling_size_MHz": 6.08, "highest_NQR_line_MHz": 1.72}, "O12": {"Vzz_1e21_V_per_m2": -11.6, "asymmetry": 0.16, "isotope": "17O", "quadrupole_coupling_size_MHz": 7.16, "highest_NQR_line_MHz": 2.14}}}, "ground_state": {"method": "r²SCAN+U", "program": "dft", "energy_above_hull_meV_per_atom": 50, "magnetic_order": "antiferromagnetic"}, "notes_on_the_results": {"notes": ["By Löwdin's projections, Sb1's p orbital along the axis of Vzz holds 0.58 electrons, and the two across it 0.57 each on average; Sb3's p orbital along the axis of Vzz holds 0.57 electrons, and the two across it 0.57 each on average; Sb4's p orbital along the axis of Vzz holds 0.57 electrons, and the two across it 0.57 each on average. These counts move charge from anions to cations, so they compare only between sites with like neighbours, and to about 0.03 electron. In our tests an imbalance of under 0.2 electron followed the gradient poorly.", "Where the asymmetry is near 1, Vzz's sign and axis say little."]}, "run_times": {"this_property": ["r²SCAN+U single point with electric field gradients (34 atoms, 100 k-points, spin-polarised): 80 s on 16 vCPUs (AMD EPYC).", "r²SCAN+U single point (34 atoms, 100 k-points, spin-polarised): 1.8 min on 16 vCPUs (AMD EPYC).", "Together these used 51 vCPU-minutes."]}}